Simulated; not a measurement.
{"material": "amorphous Hf₀.₈Ti₀.₂O₂ on monolayer MoS₂", "family": "amorphous insulators on monolayer channels", "design": {"channel": "MoS2", "host": "Hf", "guest": "Ti", "share": 0.2, "nitrogen": 0}, "what": "one cell of amorphous Hf₀.₈Ti₀.₂O₂", "formula": "Hf28Ti7O70", "method": "Quenched from the melt with the learned potential PET-MAD, which also gave the vibrations, and relaxed with its cell in r²SCAN (our DFT code). The gap with vibrations is from one snapshot, so its difference from the gap at rest is noisy. A gap is at Γ. It passes over one filled level for every 20 anions, and up to as many empty ones that are spread over fewer than ten atoms. The optical permittivity is from r²SCAN in VASP.", "check_against_measurements": {"summary": "This method failed its check, against 20 barriers for holes by photoemission on MoS₂ and WS₂ of one or more layers. A change of insulator was 1.31 eV off (root mean square), where 0.5 was allowed and predicting no change gives 1.28. The values were 1.0 eV off, and the worst, one each of TiO₂ and ZnO, 2.5 eV. Three changes of channel on silica were 0.95 eV off, against 0.57. Six conduction edges by internal photoemission were from 0.4 eV too low to 1.4 eV too high. These figures are from before hydrogen was tethered to the anions in the melt. The channel's gap, which the barrier for electrons subtracts, is unchecked, as are the density, the permittivity and the bonds.", "properties": {}}, "caveats": ["By our own rule, a cell is partly crystallised if its cations' strongest Bragg peak is over half a perfect crystal's. Glassy ones have 0.15 to 0.4 of it, and some lie between.", "The hybrid's gaps of these glasses can miss those of real films by about 2 eV either way. Silica's is 9.9 eV against a measured 8.9 (Afanas'ev and Stesmans, 2000)."], "quench_ps": 14.1, "partly_crystallised": false, "density_g_cm3": 8.4, "optical_permittivity_zz": 4.473, "gap_ev": {"r2scan": 3.816, "hse06": 5.093, "dielectric_dependent_pbe0": 5.599, "dielectric_dependent_pbe0_with_vibrations": 4.984}, "cations": {"Hf": {"anions_around": 6.786, "median_bond_angstrom": 2.133}, "Ti": {"anions_around": 5.571, "median_bond_angstrom": 1.935}}, "largest_force_left_ev_angstrom": 0.034, "structure_from_learned_potential": {"lattice_angstrom": [[10.949, 0.0, 0.0], [0.0, 10.949, 0.0], [0.0, 0.0, 10.949]], "sites_fractional": [["O", 0.2992, 0.6424, 0.5536], ["Hf", 0.824, 0.4502, 0.9863], ["Hf", 0.4248, 0.7745, 0.1528], ["O", 0.7841, 0.1322, 0.7294], ["Hf", 0.1628, 0.5257, 0.4908], ["Hf", 0.3938, 0.0305, 0.6197], ["O", 0.3323, 0.4638, 0.8604], ["O", 0.6352, 0.1928, 0.0633], ["O", 0.9897, 0.1907, 0.5871], ["O", 0.6111, 0.9912, 0.4609], ["O", 0.2975, 0.2633, 0.3225], ["O", 0.1367, 0.1331, 0.1893], ["O", 0.9453, 0.469, 0.1437], ["Ti", 0.0885, 0.0634, 0.6338], ["O", 0.2041, 0.9227, 0.2688], ["Ti", 0.6793, 0.0759, 0.5877], ["Hf", 0.3127, 0.0867, 0.2682], ["Hf", 0.5686, 0.3042, 0.2039], ["Hf", 0.6514, 0.6669, 0.9209], ["Hf", 0.7634, 0.5484, 0.2573], ["O", 0.4288, 0.3716, 0.1161], ["O", 0.7673, 0.773, 0.4448], ["O", 0.241, 0.3865, 0.5691], ["O", 0.3808, 0.7531, 0.3424], ["O", 0.0968, 0.975, 0.4873], ["Hf", 0.3633, 0.7339, 0.7136], ["Hf", 0.9526, 0.8424, 0.5144], ["O", 0.2965, 0.8689, 0.601], ["O", 0.2956, 0.8034, 0.0188], ["Ti", 0.3292, 0.3167, 0.9688], ["O", 0.1632, 0.9715, 0.9235], ["O", 0.0553, 0.7927, 0.128], ["O", 0.2037, 0.3777, 0.1059], ["O", 0.5063, 0.6357, 0.792], ["O", 0.0891, 0.7299, 0.4601], ["Hf", 0.116, 0.7819, 0.9448], ["O", 0.736, 0.042, 0.2003], ["Hf", 0.3492, 0.9674, 0.9499], ["Hf", 0.6301, 0.1681, 0.859], ["O", 0.7647, 0.0393, 0.9382], ["O", 0.3415, 0.0145, 0.4325], ["O", 0.779, 0.9329, 0.6137], ["O", 0.4987, 0.135, 0.2393], ["Hf", 0.5081, 0.4436, 0.786], ["Hf", 0.0583, 0.3226, 0.2108], ["O", 0.9091, 0.6584, 0.2756], ["O", 0.5259, 0.0344, 0.957], ["O", 0.0744, 0.5322, 0.6617], ["O", 0.6309, 0.4767, 0.9173], ["Hf", 0.6988, 0.7477, 0.6157], ["O", 0.5203, 0.7442, 0.5726], ["O", 0.3402, 0.4952, 0.3759], ["O", 0.749, 0.6085, 0.0779], ["O", 0.727, 0.3859, 0.156], ["O", 0.5555, 0.3531, 0.3811], ["Hf", 0.8885, 0.5406, 0.6984], ["O", 0.084, 0.5959, 0.9856], ["Hf", 0.0345, 0.9597, 0.2151], ["Hf", 0.7128, 0.9127, 0.3369], ["O", 0.2432, 0.1027, 0.6833], ["O", 0.7887, 0.2757, 0.9102], ["O", 0.585, 0.87, 0.2196], ["Hf", 0.3812, 0.3255, 0.4743], ["O", 0.6266, 0.3174, 0.7139], ["O", 0.2982, 0.1498, 0.0035], ["O", 0.4603, 0.1906, 0.556], ["O", 0.9772, 0.2642, 0.0479], ["O", 0.5423, 0.7638, 0.0191], ["O", 0.9668, 0.0316, 0.0633], ["O", 0.9962, 0.9321, 0.6827], ["Hf", 0.1083, 0.1451, 0.9741], ["Ti", 0.901, 0.253, 0.7579], ["Hf", 0.6635, 0.3866, 0.5427], ["O", 0.6041, 0.6036, 0.3277], ["O", 0.3987, 0.9675, 0.1375], ["O", 0.9144, 0.2148, 0.2755], ["O", 0.7081, 0.8026, 0.798], ["O", 0.3993, 0.9006, 0.7883], ["O", 0.9073, 0.9312, 0.344], ["O", 0.9625, 0.4123, 0.8359], ["O", 0.8545, 0.3694, 0.6269], ["O", 0.211, 0.6847, 0.806], ["O", 0.052, 0.3843, 0.3941], ["Hf", 0.1463, 0.4952, 0.8402], ["Hf", 0.2406, 0.8393, 0.434], ["Hf", 0.4654, 0.6214, 0.4448], ["Ti", 0.3058, 0.4732, 0.2067], ["O", 0.4907, 0.4664, 0.5795], ["O", 0.9502, 0.8248, 0.8938], ["O", 0.734, 0.2095, 0.496], ["O", 0.1496, 0.5553, 0.2651], ["O", 0.3678, 0.6002, 0.1395], ["O", 0.0101, 0.1382, 0.8137], ["Hf", 0.9047, 0.2838, 0.4467], ["Hf", 0.844, 0.9343, 0.8052], ["O", 0.7112, 0.5598, 0.6216], ["O", 0.5657, 0.0576, 0.7119], ["Hf", 0.8261, 0.1537, 0.0774], ["O", 0.4692, 0.2763, 0.8788], ["Ti", 0.0295, 0.6217, 0.1717], ["Ti", 0.5712, 0.0288, 0.1228], ["O", 0.8251, 0.5897, 0.8603], ["O", 0.1749, 0.3083, 0.8887], ["O", 0.7953, 0.4321, 0.406], ["O", 0.8927, 0.7134, 0.6356]]}, "structure_after_r2scan": {"lattice_angstrom": [[11.229, 0.125, 0.197], [0.125, 10.806, -0.157], [0.197, -0.157, 10.519]], "sites_fractional": [["O", 0.3088, 0.6551, 0.5395], ["Hf", 0.8553, 0.4451, 0.9963], ["Hf", 0.4218, 0.784, 0.1428], ["O", 0.7897, 0.1087, 0.7279], ["Hf", 0.1629, 0.5434, 0.4872], ["Hf", 0.4045, 0.0293, 0.6098], ["O", 0.3346, 0.4653, 0.8608], ["O", 0.6353, 0.2073, 0.0668], ["O", 0.9972, 0.1908, 0.5932], ["O", 0.5805, 0.9987, 0.4693], ["O", 0.2707, 0.2637, 0.3539], ["O", 0.1378, 0.141, 0.1875], ["O", 0.9493, 0.4751, 0.1667], ["Ti", 0.0879, 0.0524, 0.6355], ["O", 0.2132, 0.9235, 0.2569], ["Ti", 0.6876, 0.0691, 0.5853], ["Hf", 0.3062, 0.0974, 0.2648], ["Hf", 0.5715, 0.3358, 0.2105], ["Hf", 0.6642, 0.656, 0.9189], ["Hf", 0.7663, 0.5611, 0.2717], ["O", 0.4311, 0.3943, 0.1164], ["O", 0.6861, 0.7215, 0.3945], ["O", 0.2418, 0.4233, 0.609], ["O", 0.4008, 0.7584, 0.3361], ["O", 0.0916, 0.973, 0.4667], ["Hf", 0.3701, 0.7382, 0.7147], ["Hf", 0.9561, 0.8361, 0.4936], ["O", 0.2875, 0.875, 0.6061], ["O", 0.3217, 0.8028, 0.9797], ["Ti", 0.3277, 0.3216, 0.9661], ["O", 0.1674, 0.9681, 0.9393], ["O", 0.0646, 0.7912, 0.1375], ["O", 0.2105, 0.374, 0.1096], ["O", 0.5103, 0.6429, 0.8022], ["O", 0.1051, 0.7284, 0.4513], ["Hf", 0.1316, 0.7695, 0.9474], ["O", 0.7211, 0.0664, 0.2267], ["Hf", 0.3534, 0.9799, 0.9383], ["Hf", 0.6353, 0.1715, 0.8638], ["O", 0.7658, 0.0411, 0.9585], ["O", 0.343, 0.0159, 0.4269], ["O", 0.7716, 0.9115, 0.5437], ["O", 0.4752, 0.1645, 0.225], ["Hf", 0.5106, 0.4479, 0.7921], ["Hf", 0.0688, 0.3312, 0.2241], ["O", 0.9157, 0.6694, 0.3032], ["O", 0.5313, 0.038, 0.9538], ["O", 0.0588, 0.5532, 0.6494], ["O", 0.6362, 0.4753, 0.9181], ["Hf", 0.6937, 0.7422, 0.6042], ["O", 0.5164, 0.7451, 0.5775], ["O", 0.3468, 0.4956, 0.3726], ["O", 0.771, 0.6045, 0.0857], ["O", 0.7489, 0.374, 0.1585], ["O", 0.5449, 0.3158, 0.402], ["Hf", 0.8833, 0.5352, 0.6863], ["O", 0.0835, 0.5867, 0.9806], ["Hf", 0.04, 0.9685, 0.223], ["Hf", 0.6988, 0.9156, 0.3414], ["O", 0.2295, 0.0853, 0.6907], ["O", 0.7987, 0.2767, 0.9079], ["O", 0.5821, 0.8901, 0.2095], ["Hf", 0.3703, 0.334, 0.4938], ["O", 0.6246, 0.3109, 0.7114], ["O", 0.2961, 0.1551, 0.0009], ["O", 0.4087, 0.2092, 0.6094], ["O", 0.9788, 0.278, 0.0511], ["O", 0.557, 0.714, 0.0531], ["O", 0.9649, 0.04, 0.075], ["O", 0.9771, 0.9219, 0.667], ["Hf", 0.1094, 0.1474, 0.9748], ["Ti", 0.9061, 0.2458, 0.7614], ["Hf", 0.6582, 0.3803, 0.5404], ["O", 0.5844, 0.526, 0.2951], ["O", 0.3989, 0.974, 0.1284], ["O", 0.9268, 0.2087, 0.2808], ["O", 0.7262, 0.8052, 0.7899], ["O", 0.4172, 0.9112, 0.772], ["O", 0.8954, 0.9175, 0.3305], ["O", 0.9764, 0.399, 0.8178], ["O", 0.8419, 0.3597, 0.634], ["O", 0.2148, 0.6742, 0.7927], ["O", 0.0467, 0.387, 0.4166], ["Hf", 0.1566, 0.4835, 0.8057], ["Hf", 0.2513, 0.8406, 0.4297], ["Hf", 0.4771, 0.6227, 0.4349], ["Ti", 0.305, 0.4876, 0.2013], ["O", 0.491, 0.4742, 0.5813], ["O", 0.9707, 0.822, 0.8973], ["O", 0.739, 0.199, 0.4914], ["O", 0.1422, 0.5396, 0.2783], ["O", 0.3188, 0.6301, 0.1361], ["O", 0.0042, 0.1166, 0.8184], ["Hf", 0.9069, 0.2807, 0.4558], ["Hf", 0.8581, 0.9338, 0.8271], ["O", 0.701, 0.5568, 0.6353], ["O", 0.5695, 0.0676, 0.7066], ["Hf", 0.8227, 0.1683, 0.1017], ["O", 0.4753, 0.2803, 0.8878], ["Ti", 0.0306, 0.6267, 0.1865], ["Ti", 0.5662, 0.0487, 0.1275], ["O", 0.8377, 0.583, 0.8605], ["O", 0.1803, 0.305, 0.878], ["O", 0.794, 0.4315, 0.4113], ["O", 0.8751, 0.6944, 0.5821]]}, "run_times": ["r²SCAN and HSE06 on the channel in our DFT code, 2 runs (3 to 12 atoms): 8 to 30 s each on 16 vCPUs (AMD EPYC, Intel Xeon).", "melt, quench and vibrations of the glass with PET-MAD, 6 runs (105 atoms): 1,038 to 2,885 s each on 4 vCPUs (AMD EPYC, Intel Xeon).", "r²SCAN relaxation of the glass in our DFT code, 6 runs (105 atoms): 262 to 854 s each on 16 vCPUs (AMD EPYC, Intel Xeon).", "levels of the glass in our DFT code, once with HSE06 and twice with dielectric-dependent PBE0, 6 runs (105 atoms): 416 to 771 s each on 16 vCPUs (AMD EPYC, Intel Xeon).", "melt and quench of the film with PET-MAD, 16 runs (117 atoms): 1,261 to 2,644 s each on 4 vCPUs (AMD EPYC).", "relaxation of the sheet on the film with PET-MAD and D3, 16 runs (153 atoms): 411 to 846 s each on 4 vCPUs (AMD EPYC).", "r²SCAN+rVV10 relaxation of the stack in our DFT code, 16 runs (153 atoms): 72 to 217 s each on 16 vCPUs (AMD EPYC, Intel Xeon)."]}